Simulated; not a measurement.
{"formula": "SrInSn", "space_group": "P6_3/mmc", "property": "surface energy and work function", "of": {"face": "(1 0 -1 0)", "termination": "0.5 Sr (out of 2 Sr), with In (out of InSn) at 1.39 Å, Sn (out of InSn) at 2.78 Å, 1.5 Sr (out of 2 Sr) at 4.17 Å and InSn at 5.56 Å beneath it as cut"}, "method": {"name": "r²SCAN on a slab", "program": "dft", "known_error": "In our r²SCAN tests, work functions were 0.2 eV too low on average and up to 0.7 (37 faces of 16 crystals), and five elements' mean surface energies within 21% of measurement; compounds' are untested."}, "notes": ["The surface stress is rough: in our test on one face of a metal, it went from 0.8 to 1.9 N/m with the mesh and the thickness.", "The cut isn't flat, but goes round some atoms.", "The cut breaks 13.2 Sr–Sn (3.47 to 3.84 Å), 4.4 In–Sn (2.93 Å) and 4.4 Sr–In (3.27 Å) bonds per nm², for the two new faces together.", "The slab is bare and stoichiometric. A learned potential (PET-OMat) chose its cut and starting positions, from which r²SCAN relaxed it, with its middle held. A reconstruction may have been missed, and no other thickness was tried.", "The values leave out spin–orbit coupling."], "caution": "Some of these results are doubtful; see the notes after them.", "structure": {"cell": {"a": 4.815, "c": 18.874}, "sites": [["Sr", "2a", 0, 0, 0], ["Sr", "2b", 0, 0, 0.25], ["In", "4f", "1/3", "2/3", 0.1585], ["Sn", "4f", "1/3", "2/3", 0.6099]], "relaxed_in": "r²SCAN", "starting_structure": "a calculated one from the Open Quantum Materials Database", "slab": {"atoms": 36, "thickness_A": 12.5, "surface_cell": {"a": 4.81, "b": 18.87, "gamma": 90.0}}}, "values": {"surface_energy_J_per_m2": 0.77, "work_function_eV": 3.21, "tensile_surface_stress_averaged_over_directions_N_per_m": 0.9, "outer_atoms_move_out_from_slab_middle_A": {"Sr": -0.26}}, "ground_state": {"method": "r²SCAN", "program": "dft", "energy_above_hull_meV_per_atom": 0, "magnetic_order": "none"}, "notes_on_the_results": {"notes": ["Another cut of this face, which the learned potential puts about as low or lower, wasn't calculated to the end or failed a check."]}, "run_times": {"this_property": ["The learned potential PET-OMat, first guess at the structure, which DFT may not use (12 atoms): 8 s on 4 vCPUs (AMD EPYC).", "The learned potential PET-OMat, screening and relaxations of candidate slabs, 3 runs (at most 112 atoms): from 23 s (1 face) to 4.7 min (14 faces) on 16 vCPUs (AMD EPYC), summing to 5.9 min.", "r²SCAN relaxation in a fixed cell, 4 runs (cell with vacuum): from 30 s (24 atoms, 40 k-points, 5 steps) to 2.3 min (36 atoms, 16 k-points, 7 steps) on 16 vCPUs, summing to 5.3 min.", "r²SCAN single point, 7 runs: from 29 s (12 atoms, 756 k-points) to 1.9 min (48 atoms, 36 k-points, cell with vacuum) on 16 vCPUs, summing to 7.4 min.", "Together these used 5.0 vCPU-hours.", "These runs were for 4 cuts of its faces together."]}}